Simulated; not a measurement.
{"formula": "Ti6AuSb2", "space_group": "P-62m", "property": "Mössbauer parameters", "of": {"nucleus": "121Sb"}, "method": {"name": "r²SCAN", "program": "dft", "known_error": "In our tests its isomer shifts missed 16 measured ones by 0.5 mm/s on average, and its quadrupole couplings missed 83 measured ones of various elements, three of them Sb's, by 10% in the median."}, "notes": ["The parameters are for atoms at rest. Velocities are for the γ ray of 37.13 keV. The coupling is eQVzz, for the ground level's tabulated quadrupole moment Q of −543 mb (Stone, IAEA, INDC(NDS)-0833, 2021).", "The isomer shift is against InSb, from the density at the nucleus by a straight line that is fitted to the measured shifts of 16 sites. In our tests that line put InSb itself at +0.47 mm/s, and not at zero. How well it ranks similar crystals hasn't been tested.", "Spin–orbit coupling is left out, which can move the gradients at and beside Au and Sb. In our tests it moved some heavy elements' by next to nothing, and Bi's in Bi₂Se₃ by over half."], "structure": {"cell": {"a": 7.322, "c": 3.56}, "sites": [["Ti", "3f", 0.4042, 0, 0], ["Ti", "3g", 0.744, 0, 0.5], ["Au", "1a", 0, 0, 0], ["Sb", "2d", "1/3", "2/3", 0.5]], "relaxed_in": "r²SCAN", "starting_structure": "a calculated one from the Open Quantum Materials Database"}, "values": {"sites": {"Sb": {"isomer_shift_mm_per_s": 2.18, "quadrupole_coupling_mm_per_s": -3.08, "Vzz_1e21_V_per_m2": 7.03, "asymmetry": 0, "Vzz_axis": "along c"}}}, "ground_state": {"method": "r²SCAN", "program": "dft", "energy_above_hull_meV_per_atom": 56, "magnetic_order": "none"}, "notes_on_the_results": {"notes": ["By Löwdin's projections, Sb's valence shell holds 1.53 s and 3.90 p electrons, of which the p orbital along the axis of Vzz holds 1.25 electrons, and the two across it 1.33 each on average. These counts move charge from anions to cations, so they compare only between sites with like neighbours, and to about 0.03 electron. In our tests an imbalance of under 0.2 electron followed the gradient poorly. In a few test crystals an s electron was worth about −19 mm/s of shift, and a p electron +1."]}, "run_times": {"this_property": ["r²SCAN single point with electric field gradients (9 atoms, 2,783 k-points): 18 s on 16 vCPUs (AMD EPYC).", "r²SCAN single point with electric field gradients (9 atoms, 1,458 k-points): 40 s on 4 vCPUs (AMD EPYC).", "r²SCAN single point (9 atoms, 686 k-points): 35 s on 4 vCPUs (AMD EPYC).", "Together these used 9.8 vCPU-minutes."]}}